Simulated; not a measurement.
{"series": "addition to dangling bonds, as the cover of the other sites changes (reaction: C₂H₂(g) → C₂H₂*; crystal: Ge; face: (001)-2×1; at the two atoms of one dimer (bare Ge and bare Ge))", "what_changes": "the cover of the other sites", "about": "These values are gathered from the members' own records, and the series may have further members that aren't given here. A pair of members is compared in the methods that have both. The methods disagree on it if two put it in opposite orders, each by more than any stated margin, and it's otherwise too close to tell if one is within that margin. Signs are counted likewise. A percentage is null where the mean size is within the margin. Agreement between methods doesn't show that they're right.", "quantities": [{"quantity": "the barrier from the lowest earlier minimum on the surface to the saddle, in eV", "methods_and_checks": [{"for": ["Cl", "H"], "about": "Plane-wave PAW DFT on slabs in the DFT code, with no zero-point terms. A learned potential proposed the structures, r²SCAN+rVV10 converged them, and any other method is a single point on those. This sort of step missed our check against measurements. Against the measured activation energy of acetylene's sticking on Si(001), with zero-point terms added and the lowest of our mechanisms, r²SCAN+rVV10 was 0.50 eV too low (311% of its size). On the same structures the error was 0.48 eV (302%) in HSE06-D3(BJ), 0.41 eV (255%) in rev-vdW-DF2, 0.01 eV (6%) in RPBE. An apparent activation energy of sticking is only a rough measure of the saddle's energy from the gas. RPBE has no dispersion term, so can put a state that dispersion binds, as it does a large adsorbed molecule, far too high. The methods' agreement is therefore also counted without it. A value “on a cluster” is a hybrid's on the slab, corrected to the named method on a cluster that is cut from it, and so isn't independent of that hybrid's."}, {"for": ["none"], "about": "Plane-wave PAW DFT on slabs in the DFT code, with no zero-point terms. A learned potential proposed the structures, r²SCAN+rVV10 converged them, and any other method is a single point on those. This sort of step missed our check against measurements. Against the measured activation energy of acetylene's sticking on Si(001), with zero-point terms added and the lowest of our mechanisms, r²SCAN+rVV10 was 0.50 eV too low (311% of its size). On the same structures the error was 0.48 eV (302%) in HSE06-D3(BJ), 0.41 eV (255%) in rev-vdW-DF2, 0.01 eV (6%) in RPBE. An apparent activation energy of sticking is only a rough measure of the saddle's energy from the gas. RPBE has no dispersion term, so can put a state that dispersion binds, as it does a large adsorbed molecule, far too high. The methods' agreement is therefore also counted without it."}], "members": [{"member": "Cl", "r²SCAN+rVV10": 0.26, "HSE06-D3(BJ)": 0.34, "rev-vdW-DF2": 0.29, "RPBE": 0.21, "ωB97M-V on a cluster": 0.55}, {"member": "H", "r²SCAN+rVV10": 0.18, "HSE06-D3(BJ)": 0.28, "rev-vdW-DF2": 0.21, "RPBE": 0.2, "ωB97M-V on a cluster": 0.48}, {"member": "none", "r²SCAN+rVV10": 0.2, "HSE06-D3(BJ)": 0.3, "rev-vdW-DF2": 0.22, "RPBE": 0.21}], "agreement": {"margin": 0.03, "all methods but RPBE and ωB97M-V on a cluster": {"on_each_member's_sign": {"agree": 3, "disagree": 0}, "on_each_pair's_order": {"agree": 2, "disagree": 0, "too_close_to_tell": 1}}, "all methods": {"on_each_member's_sign": {"agree": 3, "disagree": 0}, "on_each_pair's_order": {"agree": 0, "disagree": 0, "too_close_to_tell": 3}}, "HSE06-D3(BJ) against r²SCAN+rVV10": {"on_each_member's_sign": {"agree": 3, "disagree": 0}, "on_each_pair's_order": {"agree": 2, "disagree": 0, "too_close_to_tell": 1}, "mean_difference": 0.0933, "mean_absolute_difference_as_percent_of_the_mean_size": 43.8, "mean_absolute_difference_in_changes_between_members_as_percent_of_their_mean_size": 25.0}, "rev-vdW-DF2 against r²SCAN+rVV10": {"on_each_member's_sign": {"agree": 3, "disagree": 0}, "on_each_pair's_order": {"agree": 2, "disagree": 0, "too_close_to_tell": 1}, "mean_difference": 0.0267, "mean_absolute_difference_as_percent_of_the_mean_size": 12.5, "mean_absolute_difference_in_changes_between_members_as_percent_of_their_mean_size": 12.5}, "RPBE against r²SCAN+rVV10": {"on_each_member's_sign": {"agree": 3, "disagree": 0}, "on_each_pair's_order": {"agree": 0, "disagree": 0, "too_close_to_tell": 3}, "mean_difference": -0.00667, "mean_absolute_difference_as_percent_of_the_mean_size": 12.5, "mean_absolute_difference_in_changes_between_members_as_percent_of_their_mean_size": 87.5}, "ωB97M-V on a cluster against r²SCAN+rVV10": {"on_each_member's_sign": {"agree": 2, "disagree": 0}, "on_each_pair's_order": {"agree": 1, "disagree": 0}, "mean_difference": 0.295, "mean_absolute_difference_as_percent_of_the_mean_size": 134.1, "mean_absolute_difference_in_changes_between_members_as_percent_of_their_mean_size": 12.5}}}, {"quantity": "the largest rise on the whole way from the reactants to the products, any desorption included, in eV", "methods_and_checks": [{"for": ["Cl", "H"], "about": "Plane-wave PAW DFT on slabs in the DFT code, with no zero-point terms. A learned potential proposed the structures, r²SCAN+rVV10 converged them, and any other method is a single point on those. This sort of step missed our check against measurements. Against the measured activation energy of acetylene's sticking on Si(001), with zero-point terms added and the lowest of our mechanisms, r²SCAN+rVV10 was 0.50 eV too low (311% of its size). On the same structures the error was 0.48 eV (302%) in HSE06-D3(BJ), 0.41 eV (255%) in rev-vdW-DF2, 0.01 eV (6%) in RPBE. An apparent activation energy of sticking is only a rough measure of the saddle's energy from the gas. RPBE has no dispersion term, so can put a state that dispersion binds, as it does a large adsorbed molecule, far too high. The methods' agreement is therefore also counted without it. A value “on a cluster” is a hybrid's on the slab, corrected to the named method on a cluster that is cut from it, and so isn't independent of that hybrid's."}, {"for": ["none"], "about": "Plane-wave PAW DFT on slabs in the DFT code, with no zero-point terms. A learned potential proposed the structures, r²SCAN+rVV10 converged them, and any other method is a single point on those. This sort of step missed our check against measurements. Against the measured activation energy of acetylene's sticking on Si(001), with zero-point terms added and the lowest of our mechanisms, r²SCAN+rVV10 was 0.50 eV too low (311% of its size). On the same structures the error was 0.48 eV (302%) in HSE06-D3(BJ), 0.41 eV (255%) in rev-vdW-DF2, 0.01 eV (6%) in RPBE. An apparent activation energy of sticking is only a rough measure of the saddle's energy from the gas. RPBE has no dispersion term, so can put a state that dispersion binds, as it does a large adsorbed molecule, far too high. The methods' agreement is therefore also counted without it."}], "members": [{"member": "Cl", "r²SCAN+rVV10": 0.26, "HSE06-D3(BJ)": 0.34, "rev-vdW-DF2": 0.29, "RPBE": 0.21, "ωB97M-V on a cluster": 0.55}, {"member": "H", "r²SCAN+rVV10": 0.18, "HSE06-D3(BJ)": 0.28, "rev-vdW-DF2": 0.21, "RPBE": 0.2, "ωB97M-V on a cluster": 0.48}, {"member": "none", "r²SCAN+rVV10": 0.2, "HSE06-D3(BJ)": 0.3, "rev-vdW-DF2": 0.22, "RPBE": 0.21}], "agreement": {"margin": 0.03, "all methods but RPBE and ωB97M-V on a cluster": {"on_each_member's_sign": {"agree": 3, "disagree": 0}, "on_each_pair's_order": {"agree": 2, "disagree": 0, "too_close_to_tell": 1}}, "all methods": {"on_each_member's_sign": {"agree": 3, "disagree": 0}, "on_each_pair's_order": {"agree": 0, "disagree": 0, "too_close_to_tell": 3}}, "HSE06-D3(BJ) against r²SCAN+rVV10": {"on_each_member's_sign": {"agree": 3, "disagree": 0}, "on_each_pair's_order": {"agree": 2, "disagree": 0, "too_close_to_tell": 1}, "mean_difference": 0.0933, "mean_absolute_difference_as_percent_of_the_mean_size": 43.8, "mean_absolute_difference_in_changes_between_members_as_percent_of_their_mean_size": 25.0}, "rev-vdW-DF2 against r²SCAN+rVV10": {"on_each_member's_sign": {"agree": 3, "disagree": 0}, "on_each_pair's_order": {"agree": 2, "disagree": 0, "too_close_to_tell": 1}, "mean_difference": 0.0267, "mean_absolute_difference_as_percent_of_the_mean_size": 12.5, "mean_absolute_difference_in_changes_between_members_as_percent_of_their_mean_size": 12.5}, "RPBE against r²SCAN+rVV10": {"on_each_member's_sign": {"agree": 3, "disagree": 0}, "on_each_pair's_order": {"agree": 0, "disagree": 0, "too_close_to_tell": 3}, "mean_difference": -0.00667, "mean_absolute_difference_as_percent_of_the_mean_size": 12.5, "mean_absolute_difference_in_changes_between_members_as_percent_of_their_mean_size": 87.5}, "ωB97M-V on a cluster against r²SCAN+rVV10": {"on_each_member's_sign": {"agree": 2, "disagree": 0}, "on_each_pair's_order": {"agree": 1, "disagree": 0}, "mean_difference": 0.295, "mean_absolute_difference_as_percent_of_the_mean_size": 134.1, "mean_absolute_difference_in_changes_between_members_as_percent_of_their_mean_size": 12.5}}}, {"quantity": "the saddle's energy from the gas, in eV", "methods_and_checks": [{"for": ["Cl", "H"], "about": "Plane-wave PAW DFT on slabs in the DFT code, with no zero-point terms. A learned potential proposed the structures, r²SCAN+rVV10 converged them, and any other method is a single point on those. This sort of step missed our check against measurements. Against the measured activation energy of acetylene's sticking on Si(001), with zero-point terms added and the lowest of our mechanisms, r²SCAN+rVV10 was 0.50 eV too low (311% of its size). On the same structures the error was 0.48 eV (302%) in HSE06-D3(BJ), 0.41 eV (255%) in rev-vdW-DF2, 0.01 eV (6%) in RPBE. An apparent activation energy of sticking is only a rough measure of the saddle's energy from the gas. RPBE has no dispersion term, so can put a state that dispersion binds, as it does a large adsorbed molecule, far too high. The methods' agreement is therefore also counted without it. A value “on a cluster” is a hybrid's on the slab, corrected to the named method on a cluster that is cut from it, and so isn't independent of that hybrid's."}, {"for": ["none"], "about": "Plane-wave PAW DFT on slabs in the DFT code, with no zero-point terms. A learned potential proposed the structures, r²SCAN+rVV10 converged them, and any other method is a single point on those. This sort of step missed our check against measurements. Against the measured activation energy of acetylene's sticking on Si(001), with zero-point terms added and the lowest of our mechanisms, r²SCAN+rVV10 was 0.50 eV too low (311% of its size). On the same structures the error was 0.48 eV (302%) in HSE06-D3(BJ), 0.41 eV (255%) in rev-vdW-DF2, 0.01 eV (6%) in RPBE. An apparent activation energy of sticking is only a rough measure of the saddle's energy from the gas. RPBE has no dispersion term, so can put a state that dispersion binds, as it does a large adsorbed molecule, far too high. The methods' agreement is therefore also counted without it."}], "members": [{"member": "Cl", "r²SCAN+rVV10": -0.63, "HSE06-D3(BJ)": -0.58, "rev-vdW-DF2": -0.49, "RPBE": -0.02, "ωB97M-V on a cluster": -0.33}, {"member": "H", "r²SCAN+rVV10": -0.31, "HSE06-D3(BJ)": -0.25, "rev-vdW-DF2": -0.21, "RPBE": 0.18, "ωB97M-V on a cluster": -0.06}, {"member": "none", "r²SCAN+rVV10": -0.33, "HSE06-D3(BJ)": -0.25, "rev-vdW-DF2": -0.19, "RPBE": 0.21}], "agreement": {"margin": 0.03, "all methods but RPBE and ωB97M-V on a cluster": {"on_each_member's_sign": {"agree": 3, "disagree": 0}, "on_each_pair's_order": {"agree": 2, "disagree": 0, "too_close_to_tell": 1}}, "all methods": {"on_each_member's_sign": {"agree": 0, "disagree": 2, "too_close_to_tell": 1}, "on_each_pair's_order": {"agree": 2, "disagree": 0, "too_close_to_tell": 1}}, "HSE06-D3(BJ) against r²SCAN+rVV10": {"on_each_member's_sign": {"agree": 3, "disagree": 0}, "on_each_pair's_order": {"agree": 2, "disagree": 0, "too_close_to_tell": 1}, "mean_difference": 0.0633, "mean_absolute_difference_as_percent_of_the_mean_size": 15.0, "mean_absolute_difference_in_changes_between_members_as_percent_of_their_mean_size": 9.4}, "rev-vdW-DF2 against r²SCAN+rVV10": {"on_each_member's_sign": {"agree": 3, "disagree": 0}, "on_each_pair's_order": {"agree": 2, "disagree": 0, "too_close_to_tell": 1}, "mean_difference": 0.127, "mean_absolute_difference_as_percent_of_the_mean_size": 29.9, "mean_absolute_difference_in_changes_between_members_as_percent_of_their_mean_size": 12.5}, "RPBE against r²SCAN+rVV10": {"on_each_member's_sign": {"agree": 0, "disagree": 2, "too_close_to_tell": 1}, "on_each_pair's_order": {"agree": 2, "disagree": 0, "too_close_to_tell": 1}, "mean_difference": 0.547, "mean_absolute_difference_as_percent_of_the_mean_size": 129.1, "mean_absolute_difference_in_changes_between_members_as_percent_of_their_mean_size": 37.5}, "ωB97M-V on a cluster against r²SCAN+rVV10": {"on_each_member's_sign": {"agree": 2, "disagree": 0}, "on_each_pair's_order": {"agree": 1, "disagree": 0}, "mean_difference": 0.275, "mean_absolute_difference_as_percent_of_the_mean_size": 58.5, "mean_absolute_difference_in_changes_between_members_as_percent_of_their_mean_size": 15.6}}}, {"quantity": "the adsorption energy, in eV", "methods_and_checks": [{"for": ["Cl", "H"], "about": "Plane-wave PAW DFT on slabs in the DFT code, with no zero-point terms. A learned potential proposed the structures, r²SCAN+rVV10 converged them, and any other method is a single point on those. This sort of step missed our check against measurements. Against the measured activation energy of acetylene's sticking on Si(001), with zero-point terms added and the lowest of our mechanisms, r²SCAN+rVV10 was 0.50 eV too low (311% of its size). On the same structures the error was 0.48 eV (302%) in HSE06-D3(BJ), 0.41 eV (255%) in rev-vdW-DF2, 0.01 eV (6%) in RPBE. An apparent activation energy of sticking is only a rough measure of the saddle's energy from the gas. RPBE has no dispersion term, so can put a state that dispersion binds, as it does a large adsorbed molecule, far too high. The methods' agreement is therefore also counted without it. A value “on a cluster” is a hybrid's on the slab, corrected to the named method on a cluster that is cut from it, and so isn't independent of that hybrid's."}, {"for": ["none"], "about": "Plane-wave PAW DFT on slabs in the DFT code, with no zero-point terms. A learned potential proposed the structures, r²SCAN+rVV10 converged them, and any other method is a single point on those. This sort of step missed our check against measurements. Against the measured activation energy of acetylene's sticking on Si(001), with zero-point terms added and the lowest of our mechanisms, r²SCAN+rVV10 was 0.50 eV too low (311% of its size). On the same structures the error was 0.48 eV (302%) in HSE06-D3(BJ), 0.41 eV (255%) in rev-vdW-DF2, 0.01 eV (6%) in RPBE. An apparent activation energy of sticking is only a rough measure of the saddle's energy from the gas. RPBE has no dispersion term, so can put a state that dispersion binds, as it does a large adsorbed molecule, far too high. The methods' agreement is therefore also counted without it."}], "members": [{"member": "Cl", "r²SCAN+rVV10": -0.89, "HSE06-D3(BJ)": -0.92, "rev-vdW-DF2": -0.78, "RPBE": -0.23, "ωB97M-V on a cluster": -0.89}, {"member": "H", "r²SCAN+rVV10": -0.49, "HSE06-D3(BJ)": -0.53, "rev-vdW-DF2": -0.41, "RPBE": -0.02, "ωB97M-V on a cluster": -0.55}, {"member": "none", "r²SCAN+rVV10": -0.54, "HSE06-D3(BJ)": -0.56, "rev-vdW-DF2": -0.41, "RPBE": 0.0}], "agreement": {"margin": 0.03, "all methods but RPBE and ωB97M-V on a cluster": {"on_each_member's_sign": {"agree": 3, "disagree": 0}, "on_each_pair's_order": {"agree": 2, "disagree": 0, "too_close_to_tell": 1}}, "all methods": {"on_each_member's_sign": {"agree": 1, "disagree": 0, "too_close_to_tell": 2}, "on_each_pair's_order": {"agree": 2, "disagree": 0, "too_close_to_tell": 1}}, "HSE06-D3(BJ) against r²SCAN+rVV10": {"on_each_member's_sign": {"agree": 3, "disagree": 0}, "on_each_pair's_order": {"agree": 2, "disagree": 0, "too_close_to_tell": 1}, "mean_difference": -0.03, "mean_absolute_difference_as_percent_of_the_mean_size": 4.7, "mean_absolute_difference_in_changes_between_members_as_percent_of_their_mean_size": 5.0}, "rev-vdW-DF2 against r²SCAN+rVV10": {"on_each_member's_sign": {"agree": 3, "disagree": 0}, "on_each_pair's_order": {"agree": 2, "disagree": 0, "too_close_to_tell": 1}, "mean_difference": 0.107, "mean_absolute_difference_as_percent_of_the_mean_size": 16.7, "mean_absolute_difference_in_changes_between_members_as_percent_of_their_mean_size": 12.5}, "RPBE against r²SCAN+rVV10": {"on_each_member's_sign": {"agree": 1, "disagree": 0, "too_close_to_tell": 2}, "on_each_pair's_order": {"agree": 2, "disagree": 0, "too_close_to_tell": 1}, "mean_difference": 0.557, "mean_absolute_difference_as_percent_of_the_mean_size": 87.0, "mean_absolute_difference_in_changes_between_members_as_percent_of_their_mean_size": 47.5}, "ωB97M-V on a cluster against r²SCAN+rVV10": {"on_each_member's_sign": {"agree": 2, "disagree": 0}, "on_each_pair's_order": {"agree": 1, "disagree": 0}, "mean_difference": -0.03, "mean_absolute_difference_as_percent_of_the_mean_size": 4.3, "mean_absolute_difference_in_changes_between_members_as_percent_of_their_mean_size": 15.0}}}, {"quantity": "the reaction energy, in eV", "methods_and_checks": [{"for": ["Cl", "H"], "about": "Plane-wave PAW DFT on slabs in the DFT code, with no zero-point terms. A learned potential proposed the structures, r²SCAN+rVV10 converged them, and any other method is a single point on those. This sort of step missed our check against measurements. Against the measured activation energy of acetylene's sticking on Si(001), with zero-point terms added and the lowest of our mechanisms, r²SCAN+rVV10 was 0.50 eV too low (311% of its size). On the same structures the error was 0.48 eV (302%) in HSE06-D3(BJ), 0.41 eV (255%) in rev-vdW-DF2, 0.01 eV (6%) in RPBE. An apparent activation energy of sticking is only a rough measure of the saddle's energy from the gas. RPBE has no dispersion term, so can put a state that dispersion binds, as it does a large adsorbed molecule, far too high. The methods' agreement is therefore also counted without it. A value “on a cluster” is a hybrid's on the slab, corrected to the named method on a cluster that is cut from it, and so isn't independent of that hybrid's."}, {"for": ["none"], "about": "Plane-wave PAW DFT on slabs in the DFT code, with no zero-point terms. A learned potential proposed the structures, r²SCAN+rVV10 converged them, and any other method is a single point on those. This sort of step missed our check against measurements. Against the measured activation energy of acetylene's sticking on Si(001), with zero-point terms added and the lowest of our mechanisms, r²SCAN+rVV10 was 0.50 eV too low (311% of its size). On the same structures the error was 0.48 eV (302%) in HSE06-D3(BJ), 0.41 eV (255%) in rev-vdW-DF2, 0.01 eV (6%) in RPBE. An apparent activation energy of sticking is only a rough measure of the saddle's energy from the gas. RPBE has no dispersion term, so can put a state that dispersion binds, as it does a large adsorbed molecule, far too high. The methods' agreement is therefore also counted without it."}], "members": [{"member": "Cl", "r²SCAN+rVV10": -2.25, "HSE06-D3(BJ)": -2.29, "rev-vdW-DF2": -1.8, "RPBE": -1.36, "ωB97M-V on a cluster": -2.13}, {"member": "H", "r²SCAN+rVV10": -2.16, "HSE06-D3(BJ)": -2.21, "rev-vdW-DF2": -1.75, "RPBE": -1.36, "ωB97M-V on a cluster": -2.06}, {"member": "none", "r²SCAN+rVV10": -2.03, "HSE06-D3(BJ)": -2.05, "rev-vdW-DF2": -1.64, "RPBE": -1.23}], "agreement": {"margin": 0.03, "all methods but RPBE and ωB97M-V on a cluster": {"on_each_member's_sign": {"agree": 3, "disagree": 0}, "on_each_pair's_order": {"agree": 3, "disagree": 0}}, "all methods": {"on_each_member's_sign": {"agree": 3, "disagree": 0}, "on_each_pair's_order": {"agree": 2, "disagree": 0, "too_close_to_tell": 1}}, "HSE06-D3(BJ) against r²SCAN+rVV10": {"on_each_member's_sign": {"agree": 3, "disagree": 0}, "on_each_pair's_order": {"agree": 3, "disagree": 0}, "mean_difference": -0.0367, "mean_absolute_difference_as_percent_of_the_mean_size": 1.7, "mean_absolute_difference_in_changes_between_members_as_percent_of_their_mean_size": 13.6}, "rev-vdW-DF2 against r²SCAN+rVV10": {"on_each_member's_sign": {"agree": 3, "disagree": 0}, "on_each_pair's_order": {"agree": 3, "disagree": 0}, "mean_difference": 0.417, "mean_absolute_difference_as_percent_of_the_mean_size": 19.4, "mean_absolute_difference_in_changes_between_members_as_percent_of_their_mean_size": 27.3}, "RPBE against r²SCAN+rVV10": {"on_each_member's_sign": {"agree": 3, "disagree": 0}, "on_each_pair's_order": {"agree": 2, "disagree": 0, "too_close_to_tell": 1}, "mean_difference": 0.83, "mean_absolute_difference_as_percent_of_the_mean_size": 38.7, "mean_absolute_difference_in_changes_between_members_as_percent_of_their_mean_size": 40.9}, "ωB97M-V on a cluster against r²SCAN+rVV10": {"on_each_member's_sign": {"agree": 2, "disagree": 0}, "on_each_pair's_order": {"agree": 1, "disagree": 0}, "mean_difference": 0.11, "mean_absolute_difference_as_percent_of_the_mean_size": 5.0, "mean_absolute_difference_in_changes_between_members_as_percent_of_their_mean_size": 22.2}}}]}